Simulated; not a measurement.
{"formula": "BaCa2Si6", "space_group": "Immm", "property": "electric field gradients and quadrupole couplings", "method": {"name": "r²SCAN", "program": "dft", "known_error": "In our tests on 74 crystals, 83 quadrupole couplings of various elements lay typically 10% from the measured ones, and within 25% four times in five, though small ones can be far off."}, "notes": ["The gradients are for atoms at rest. Vzz is the tensor's principal value of largest size. A coupling is the size of eQVzz/h, for the isotope's tabulated quadrupole moment Q (Stone, IAEA, INDC(NDS)-0833, 2021). A site's number counts its element's sites in the structure's order."], "caution": "Some of these results are doubtful; see the notes after them.", "structure": {"cell": {"a": 4.205, "b": 9.28, "c": 10.816}, "sites": [["Ba", "2a", 0, 0, 0], ["Ca", "4j", 0.5, 0, 0.3413], ["Si", "4h", 0, 0.1353, 0.5], ["Si", "8l", 0, 0.2559, 0.3138]], "relaxed_in": "r²SCAN", "starting_structure": "a calculated one from the Alexandria database"}, "values": {"sites": {"Ba": {"Vzz_1e21_V_per_m2": 1.86, "asymmetry": 0.5, "Vzz_axis": "along c", "isotope": "137Ba", "quadrupole_coupling_size_MHz": 10.6, "highest_NQR_line_MHz": 5.52}, "Ca": {"Vzz_1e21_V_per_m2": 0.77, "asymmetry": 0.4, "isotope": "43Ca", "quadrupole_coupling_size_MHz": 0.761, "highest_NQR_line_MHz": 0.16}, "Si1": {"Vzz_1e21_V_per_m2": -4.27, "asymmetry": 0.75}, "Si2": {"Vzz_1e21_V_per_m2": -3.86, "asymmetry": 0.87}}}, "ground_state": {"method": "r²SCAN", "program": "dft", "energy_above_hull_meV_per_atom": 109, "magnetic_order": "none"}, "notes_on_the_results": {"notes": ["At Ca, Si1 and Si2, a coarser mesh of k-points may change the gradient by up to a quarter, or by 0.04 × 10²¹ V/m² where it is small.", "Where the asymmetry is near 1, Vzz's sign and axis say little."]}, "run_times": {"this_property": ["r²SCAN single point with electric field gradients, 2 runs (9 atoms): 9 s (864 k-points) and 15 s (2,160 k-points) on 16 vCPUs (AMD EPYC)."]}}